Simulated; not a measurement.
{"formula": "Ru3Al2B2", "space_group": "Cmmm", "property": "pair of antisites", "of": {"defect": "Al and B on each other's sites", "charge": 0}, "method": {"name": "r²SCAN supercell, relaxed in a fixed cell", "program": "dft", "known_error": "It wasn't checked against measurement; in our tests larger cells changed it by up to 0.52 eV, and may change it by more where the two atoms aren't neighbours or leave their sites."}, "notes": ["Two nearby atoms of unlike elements, from among Al, B and Ru, were exchanged in a supercell of 70 atoms that repeats every 9.3 Å, and all atoms were relaxed in the fixed cell.", "An element's sites are numbered in the order in which the structure lists them."], "structure": {"cell": {"a": 3.022, "b": 17.645, "c": 2.921}, "sites": [["Ru", "2a", 0, 0, 0], ["Ru", "4i", 0, 0.1749, 0], ["Al", "4j", 0, 0.4211, 0.5], ["B", "4j", 0, 0.2779, 0.5]], "relaxed_in": "r²SCAN", "starting_structure": "a calculated one from the Materials Project"}, "values": {"energy_to_exchange_two_nearby_atoms_eV": 2.13}, "ground_state": {"method": "r²SCAN", "program": "dft", "energy_above_hull_meV_per_atom": 81, "magnetic_order": "none"}, "notes_on_the_results": {"notes": ["The cheapest pair that stays exchanged is Al–B (3.82 Å), whose exchange takes 2.13 eV.", "The mean distance to the atoms that were nearest to each site goes from 2.62 to 2.54 Å with B on Al's site (8 Ru, 1 Al and 1 B, which end at 1.60 to 3.25 Å) and from 1.80 to 2.33 Å with Al on B's site (2 B, which end at 2.25 to 2.42 Å). Those atoms are each site's nearest before the swap, and needn't be so afterwards. The distances that shorten by 0.4 Å or more, to under 3.6 Å, are 1 B–B from 2.53 to 1.60 Å, 1 Al–B from 2.78 to 2.16 Å, 2 Al–Ru from 3.82 to 3.06 Å, 1 Al–B from 3.02 to 2.38 Å, 4 B–Ru from 4.45 to 3.07 Å, 3 Al–B from 3.89 to 3.06 Å and 3 more, which may include new bonds. In all, 2 B and 1 Al move by 0.7 to 1.7 Å.", "A learned potential (PET-OMat) gave DFT its first guesses, and found no other low minimum by pushing the atoms around this pair, leaving aside any in which it goes back. Also relaxed: Al–Ru1 (2.52 Å), 1.29 eV higher; Al–Ru2 (2.70 Å), 1.39 eV higher. Al–B (2.53 Å), B–Ru2 (2.33 Å) and B–Ru2 (2.26 Å) don't count, since on relaxing one of the two atoms goes back to its own site. But the exchange of Al–B (2.53 Å) then leaves another defect, with an atom of B 3.8 Å from the nearest B site. That takes only about 1.4 eV, on the relaxation's k-points and with no further check, so the crystal may disorder more easily than its swap suggests. Further pairs were relaxed only with that potential, which puts Al–B (3.94 Å), Al–B (3.86 Å), B–Ru2 (3.82 Å) and B–Ru1 (4.45 Å) higher, though it can misrank them."]}, "run_times": {"this_property": ["The learned potential PET-OMat, relaxations of a supercell with an antisite pair, 2 runs (70 atoms): 67 s (6 defect positions) and 1.8 min (4 defect positions) on 16 vCPUs (AMD EPYC).", "r²SCAN relaxation in a fixed cell, 8 runs (70 atoms, 3×3×3 k-mesh): from 57 s (6 steps) to 3.2 min (12 steps) on 16 vCPUs (AMD EPYC), summing to 16 min.", "r²SCAN single point, 16 runs: from 26 s (7 atoms, 2,100 k-points) to 4.7 min (70 atoms, 210 k-points) on 16 vCPUs (AMD EPYC), summing to 34 min.", "r²SCAN single point (7 atoms, 270 k-points): 15 s on 4 vCPUs (Intel Xeon).", "Together these used 14 vCPU-hours.", "Its runs, timed or not, include those on the perfect crystal."]}}